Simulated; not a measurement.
{"formula": "Na3PoF", "space_group": "Pm-3m", "property": "refractive index and optical absorption", "method": {"name": "r²SCAN by independent particles, moved to HSE06's gap, without excitons, local fields, phonons or spin–orbit coupling", "program": "dft", "known_error": "In our tests on 54 crystals with direct gaps over 1.2 eV, it missed the refractive index measured below the gap by 3% on average, while Abbe numbers were about a quarter too high, and absorption near the edge was often only half the measured."}, "notes": ["The onsets share the error of HSE06's gap. We have no test against measurement on compounds of Po or At, and in our tests on 56 of Tl, Pb or Bi, HSE06 without spin–orbit coupling missed the measured gap by 0.5 eV on average, and was usually too wide.", "The remaining notes are on the crystal's structure and ground state.", "Nearly all the compounds of Po from which the hull is built are copies of like elements' compounds, so a missing competing phase is likelier than usual.", "Without spin–orbit coupling, the gap in r²SCAN of a compound of Pb, Bi or Po can be far wider than the real one, as it is in PbTe and Bi₂Te₃.", "With spin–orbit coupling a gap in r²SCAN is usually too narrow, so it needn't be nearer the real one than the gap without."], "caution": "Some of these results are doubtful; see the notes after them.", "values": {"refractive_index_at_long_wavelengths": 2.13, "electronic_permittivity": 4.53, "refractive_index_at_589_nm": 2.3, "abbe_number": null, "onset_of_direct_absorption_at_1_per_μm_eV": 2.55, "onset_above_band_gap_eV": 0.37, "onset_of_direct_absorption_at_10_per_μm_eV": 3.29, "direct_absorption_at_589_nm_per_μm": 0, "efficiency_of_an_ideal_solar_cell_0.5_μm_thick_by_direct_absorption_percent": 9.4}, "structure": {"cell": {"a": 4.747}, "sites": [["Na", "3c", 0, 0.5, 0.5], ["Po", "1a", 0, 0, 0], ["F", "1b", 0.5, 0.5, 0.5]], "relaxed_in": "r²SCAN", "starting_structure": "a guess, made by putting other elements into another crystal's structure, with its cell estimated from like compounds, by learned potentials and a fit to DFT's volumes"}, "ground_state": {"method": "r²SCAN", "program": "dft", "energy_above_hull_meV_per_atom": 4, "magnetic_order": "none"}, "notes_on_the_results": {"notes": ["Every transition is moved up by 0.13 eV, which makes the least direct gap 2.53 eV, as in HSE06. The band gap in HSE06 is 2.19 eV, and without phonons nothing is absorbed between the two.", "The transition across r²SCAN's least direct gap, at Γ, is allowed: its Kane energy 2|p|²/m is 9.57 eV, as a mean over polarisations. That is summed over the 3 transitions within about 0.03 eV of the lowest.", "Up to 10 eV, the mean ε₂, smoothed by 0.1 eV, has peaks of 6.2 at 4.8 eV, 8.8 at 5.7 eV and 7.0 at 6.5 eV.", "The index rises by 0.2465 from 656 to 486 nm, for an Abbe number of 5.3, which doesn't count, since the crystal absorbs at or near those wavelengths.", "Sunlight (AM1.5G) offers 10.8 mA/cm² above the band gap of 2.19 eV, of which a film 500 nm thick on a mirror, with no reflection at its front, absorbs 5.5 by direct transitions. With only the radiative loss of a perfect absorber with that gap, a film's efficiency would be 9.4%. With so indirect a gap a real film also absorbs with a phonon's help, as silicon does, and could be far more efficient.", "Spin–orbit coupling, which is left out, narrows the least direct gap by 0.67 eV, and may move the onsets by as much. The absorption at 589 nm could then be much stronger. A solar cell's efficiency could be far from this one."]}, "run_times": {"this_property": ["HSE06 single point with band energies (5 atoms, 5×5×5 k-mesh, bands at 2 k-points): 13 s on 16 vCPUs (Intel Xeon).", "r²SCAN single point with independent-particle optics, 2 runs (5 atoms, 256 k-points): 5 s (1 k-point for the optics, 9 empty bands) and 26 s (21 empty bands, k·p interpolation between the k-points) on 4 vCPUs (Intel Xeon).", "Together these used 5.5 vCPU-minutes."]}}